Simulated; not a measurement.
{"formula": "SrBi2Ta2O9", "space_group": "I4/mmm", "property": "infrared spectrum", "method": {"name": "r²SCAN, from the harmonic vibrations at Γ and the Born charges", "program": "dft", "known_error": "In our tests of r²SCAN on 200 measured infrared and Raman lines of 41 crystals, half of the frequencies were within 1.6% and nine in ten within 7%, soft ones worst, but no intensity was compared with a measurement."}, "notes": ["By symmetry, the optical modes are 4A1g + 2B1g + 6Eg, seen in Raman spectra alone; 6A2u + 7Eu, seen in infrared spectra alone; and B2u, seen in neither.", "The lines are at their harmonic, transverse frequencies, and a negative one is imaginary. Stability away from Γ wasn't calculated. Intensities are areas, averaged over directions and for a mole of the formula as it's written. A relative one has the largest as 100, and is null where symmetry forbids the line. Brackets give the direction of the field that is absorbed. Only the main shares of the kinetic energy are given. A line with no motion named may still stretch bonds.", "The values leave out spin–orbit coupling.", "The remaining notes are on the crystal's structure and ground state.", "A real form can lie above another if it is made at high pressure or temperature. DFT can also misrank two forms, as r²SCAN puts rutile above anatase, and hcp Co above bcc.", "With spin–orbit coupling a gap in r²SCAN is usually too narrow, so it needn't be nearer the real one than the gap without."], "caution": "Some of these results are doubtful; see the notes after them.", "structure": {"cell": {"a": 3.905, "c": 24.673}, "sites": [["Sr", "2a", 0, 0, 0], ["Bi", "4e", 0, 0, 0.2005], ["Ta", "4e", 0, 0, 0.4138], ["O", "2b", 0, 0, 0.5], ["O", "4d", 0, 0.5, 0.25], ["O", "4e", 0, 0, 0.3377], ["O", "8g", 0, 0.5, 0.0774]], "relaxed_in": "r²SCAN", "starting_structure": "a calculated one from the Materials Project"}, "values": {"infrared_active_lines": 13, "strongest_line_cm-1": null, "as_calculated_for_the_unstable_structure": {"strongest_line_cm-1": 634, "its_intensity_km_per_mol": 5191, "total_intensity_km_per_mol": 21627, "highest_polar_longitudinal_frequency_cm-1": 784, "lines": [{"frequency_cm-1": -61, "symmetry": "Eu (⊥ c)", "relative_intensity": 38, "raman_active": false, "kinetic_energy": "Bi 52%, O 29%, Ta 16%"}, {"frequency_cm-1": 23, "symmetry": "Eg", "relative_intensity": null, "raman_active": true, "kinetic_energy": "Bi 89%"}, {"frequency_cm-1": 62, "symmetry": "A2u (∥ c)", "relative_intensity": 5, "raman_active": false, "kinetic_energy": "Bi 53%, O 20%, Ta 20%"}, {"frequency_cm-1": 78, "symmetry": "Eg", "relative_intensity": null, "raman_active": true, "kinetic_energy": "Ta 89%"}, {"frequency_cm-1": 111, "symmetry": "Eu (⊥ c)", "relative_intensity": 70, "raman_active": false, "kinetic_energy": "Sr 51%, O 43%"}, {"frequency_cm-1": 127, "symmetry": "A1g", "relative_intensity": null, "raman_active": true, "kinetic_energy": "Ta 73%, O 16%"}, {"frequency_cm-1": 133, "symmetry": "Eu (⊥ c)", "relative_intensity": 37, "raman_active": false, "kinetic_energy": "Ta 39%, Sr 37%, O 23%"}, {"frequency_cm-1": 162, "symmetry": "A2u (∥ c)", "relative_intensity": 0, "raman_active": false, "kinetic_energy": "Sr 79%, Ta 19%"}, {"frequency_cm-1": 164, "symmetry": "A1g", "relative_intensity": null, "raman_active": true, "kinetic_energy": "Bi 89%"}, {"frequency_cm-1": 176, "symmetry": "Eu (⊥ c)", "relative_intensity": 30, "raman_active": false, "kinetic_energy": "O 95%"}, {"frequency_cm-1": 183, "symmetry": "Eg", "relative_intensity": null, "raman_active": true, "kinetic_energy": "O 90%"}, {"frequency_cm-1": 201, "symmetry": "Eg", "relative_intensity": null, "raman_active": true, "kinetic_energy": "O 94%"}, {"frequency_cm-1": 256, "symmetry": "B2u", "relative_intensity": null, "raman_active": false, "kinetic_energy": "O 100%"}, {"frequency_cm-1": 276, "symmetry": "A2u (∥ c)", "relative_intensity": 77, "raman_active": false, "kinetic_energy": "O 75%, Ta 21%"}, {"frequency_cm-1": 279, "symmetry": "B1g", "relative_intensity": null, "raman_active": true, "kinetic_energy": "O 100%"}, {"frequency_cm-1": 288, "symmetry": "Eu (⊥ c)", "relative_intensity": 0, "raman_active": false, "kinetic_energy": "O 99%"}, {"frequency_cm-1": 327, "symmetry": "Eu (⊥ c)", "relative_intensity": 22, "raman_active": false, "kinetic_energy": "O 98%"}, {"frequency_cm-1": 421, "symmetry": "B1g", "relative_intensity": null, "raman_active": true, "kinetic_energy": "O 100%"}, {"frequency_cm-1": 427, "symmetry": "A1g", "relative_intensity": null, "raman_active": true, "kinetic_energy": "O 89%"}, {"frequency_cm-1": 459, "symmetry": "Eg", "relative_intensity": null, "raman_active": true, "kinetic_energy": "O 100%"}, {"frequency_cm-1": 477, "symmetry": "A2u (∥ c)", "relative_intensity": 15, "raman_active": false, "kinetic_energy": "O 97%"}, {"frequency_cm-1": 599, "symmetry": "A2u (∥ c)", "relative_intensity": 16, "raman_active": false, "kinetic_energy": "O 95%", "motion": "stretches Ta–O"}, {"frequency_cm-1": 623, "symmetry": "Eg", "relative_intensity": null, "raman_active": true, "kinetic_energy": "O 99%", "motion": "stretches Ta–O"}, {"frequency_cm-1": 634, "symmetry": "Eu (⊥ c)", "relative_intensity": 100, "raman_active": false, "kinetic_energy": "O 99%", "motion": "stretches Ta–O"}, {"frequency_cm-1": 754, "symmetry": "A2u (∥ c)", "relative_intensity": 5, "raman_active": false, "kinetic_energy": "O 98%", "motion": "stretches Ta–O"}, {"frequency_cm-1": 779, "symmetry": "A1g", "relative_intensity": null, "raman_active": true, "kinetic_energy": "O 93%", "motion": "stretches Ta–O"}]}}, "ground_state": {"method": "r²SCAN", "program": "dft", "energy_above_hull_meV_per_atom": 21, "magnetic_order": "none"}, "notes_on_the_results": {"notes": ["No line or strength counts as a value, since the structure is unstable.", "The Born charges, as means over directions and each element's atoms, are 2.61 for Sr, 4.64 for Bi, 7.72 for Ta and −3.04 for O.", "An imaginary frequency means that in r²SCAN the crystal would distort along that vibration. Moving the atoms along the vibration at 61i cm⁻¹ would lower the space group to Imm2 or Fmm2, or further, depending on how its components are combined.", "The remaining notes are on the crystal's structure and ground state.", "The crystal lies 21 meV per atom above another structure of this formula, a measured one (COD 1525918) in space group Cmc2_1.", "Without spin–orbit coupling, a wide gap in r²SCAN of an oxide of Bi is typically within about 10% of the measured edge of absorption."]}, "run_times": {"this_property": ["r²SCAN DFPT Γ-point phonons, permittivity and Born charges with their ground state (14 atoms, 49 k-points, 49-point k-mesh for the density and further k-points of its own for the field's response): 21 s on 16 vCPUs (AMD EPYC)."]}}